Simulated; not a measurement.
{"formula": "C8H8Cl2CuN4O8", "space_group": "C2/c", "property": "Bader charges", "method": {"name": "r²SCAN+rVV10, with Bader's analysis of the density", "program": "our DFT code", "known_error": "In our tests on over 100 crystals, our DFT code's and VASP's mean charges of an element differed by 0.01 e in the median, and by about 0.3 e at most, in perchlorates, where our DFT code's match a calculation with all the electrons."}, "notes": ["A Bader charge is not an oxidation state: in a salt it's usually smaller, and in an alloy it also counts how the atoms share the space.", "Our own script averages the atoms' charges, and gives any maximum of the density on a bond between two like atoms of a non-metal or metalloid to those atoms.", "The remaining notes are on the crystal's structure and ground state.", "Without a U, the gap in r²SCAN+rVV10 of a compound with moments on an open d shell can be several times too narrow.", "r²SCAN+rVV10 can choose the wrong magnetic order, or give one to a crystal that really has none."], "structure": {"cell": {"a": 13.728, "b": 9.62, "c": 9.766, "beta": 97.97}, "sites": [["Cu", "4e", 0, 0.2501, 0.25], ["C", "8f", 0.0728, 0.0117, 0.4225], ["C", "8f", 0.0764, 0.0858, 0.0276], ["C", "8f", 0.0773, 0.4803, 0.4324], ["C", "8f", 0.0793, 0.4209, 0.0361], ["O", "8f", 0.1571, 0.2274, 0.615], ["O", "8f", 0.1735, 0.2601, 0.2942], ["O", "8f", 0.2061, 0.2452, 0.8567], ["O", "8f", 0.2258, 0.4377, 0.7127], ["N", "8f", 0.0021, 0.4009, 0.1033], ["N", "8f", 0.0036, 0.0981, 0.1045], ["H", "8f", 0.1328, 0.0199, 0.3618], ["H", "8f", 0.1397, 0.1528, 0.0489], ["H", "8f", 0.1403, 0.4646, 0.3791], ["H", "8f", 0.1452, 0.3612, 0.0661], ["Cl", "8f", 0.2272, 0.2873, 0.7216]], "relaxed_in": "r²SCAN+rVV10", "starting_structure": "a measured one, of the deuterated compound, from the Crystallography Open Database"}, "values": {"mean_charges_e": {"Cu": 1.17, "C": 0.57, "O": -1.06, "N": -1.31, "H": 0.17, "Cl": 3.33}, "mean_basin_volumes_Å3": {"Cu": 9.7, "C": 9.4, "O": 15.8, "N": 12.5, "H": 4.5, "Cl": 5.4}}, "ground_state": {"method": "r²SCAN+rVV10", "program": "our DFT code", "energy_above_hull_meV_per_atom": 748, "magnetic_order": "antiferromagnetic"}, "notes_on_the_results": {"notes": ["The basins leave out 4% of the cell, where the density is under 0.001 electrons per bohr³."]}, "run_times": {"this_property": ["Our DFT code, r²SCAN+rVV10 single point with Bader charges (62 atoms, 72 k-points, spin-polarised): 3.1 min on 16 vCPUs (AMD EPYC)."]}}